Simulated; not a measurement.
{"formula": "C4H16ClN8NpO6", "space_group": "C2/c", "property": "Bader charges", "method": {"name": "r²SCAN+rVV10, with Bader's analysis of the density", "program": "our DFT code", "known_error": "In our tests on over 100 crystals, our DFT code's and VASP's mean charges of an element differed by 0.01 e in the median, and by about 0.3 e at most, in perchlorates, where our DFT code's match a calculation with all the electrons."}, "notes": ["Sites are numbered by element in the order of the structure's list, and are given only where an element's atoms differ by 0.05 e or more.", "A Bader charge is not an oxidation state: in a salt it's usually smaller, and in an alloy it also counts how the atoms share the space.", "Our own script averages the atoms' charges, and gives any maximum of the density on a bond between two like atoms of a non-metal or metalloid to those atoms.", "The values leave out spin–orbit coupling.", "The remaining notes are on the crystal's structure and ground state.", "A partly filled 5f shell has several states in r²SCAN, and a calculation can end in one that is up to 0.1 eV per atom above the lowest, with another gap and another ranking of the magnetic orders.", "The ground state's moments on neptunium are the spins alone, without the orbital moments that spin–orbit coupling brings. The real moments on neptunium, and their order, may be quite different, or they may vanish.", "r²SCAN puts the filled 5f levels of neptunium too high and the empty ones too low, so the real gap may be much wider than r²SCAN's.", "With spin–orbit coupling a gap in r²SCAN+rVV10 is usually too narrow, so it needn't be nearer the real one than the gap without.", "r²SCAN+rVV10 can choose the wrong magnetic order, or give one to a crystal that really has none."], "caution": "The crystal's structure or ground state is in some doubt; see the notes after the results.", "structure": {"cell": {"a": 10.144, "b": 12.137, "c": 11.448, "beta": 101.53}, "sites": [["Np", "4e", 0, 0.216, 0.25], ["C", "8f", 0.0762, 0.3397, 0.9964], ["C", "8f", 0.1209, 0.0353, 0.6718], ["O", "8f", 0.0567, 0.0537, 0.1452], ["O", "8f", 0.1096, 0.2744, 0.0837], ["O", "8f", 0.1641, 0.2149, 0.3512], ["N", "8f", 0.0512, 0.3725, 0.5405], ["N", "8f", 0.1337, 0.1068, 0.586], ["N", "8f", 0.1701, 0.3792, 0.9396], ["N", "8f", 0.1772, 0.0597, 0.7851], ["H", "8f", 0.0747, 0.4271, 0.6082], ["H", "8f", 0.0752, 0.0942, 0.5044], ["H", "8f", 0.1205, 0.3521, 0.4922], ["H", "8f", 0.1401, 0.4294, 0.8684], ["H", "8f", 0.1743, 0.0023, 0.848], ["H", "8f", 0.1827, 0.1794, 0.6052], ["H", "8f", 0.2399, 0.1247, 0.8063], ["H", "8f", 0.2575, 0.337, 0.9453], ["Cl", "4e", 0, 0.4513, 0.25]], "relaxed_in": "r²SCAN+rVV10", "starting_structure": "a measured one from the Crystallography Open Database"}, "values": {"mean_charges_e": {"Np": 2.66, "C": 2.04, "O": -1.2, "N": -1.31, "H": 0.48, "Cl": -0.75}, "charges_of_unlike_sites_e": {"O1": -1.3, "O2": -1.3, "O3": -1.01}, "mean_basin_volumes_Å3": {"Np": 15.8, "C": 3.9, "O": 15.5, "N": 16.5, "H": 3.1, "Cl": 28.7}}, "ground_state": {"method": "r²SCAN+rVV10", "program": "our DFT code", "energy_above_hull_meV_per_atom": 26, "magnetic_order": "ferromagnetic", "kind_of_order_is_decided_in_this_method": false}, "notes_on_the_results": {"notes": ["The basins leave out 3% of the cell, where the density is under 0.001 electrons per bohr³.", "The remaining notes are on the crystal's structure and ground state.", "Its volume ends 5% smaller than in the measured structure from which it began. The calculation leaves out thermal and zero-point expansion.", "The magnetic order is undecided, since the lowest states are too close to rank with confidence.", "The magnetic order is in doubt, since the runs that ranked the orders may have filled the orbitals differently."]}, "run_times": {"this_property": ["Our DFT code, r²SCAN+rVV10 single point with Bader charges (72 atoms, 63 k-points, spin-polarised): 84 s on 16 vCPUs (AMD EPYC)."]}}